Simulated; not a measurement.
{"formula": "InSbO4", "space_group": "P2_1/c", "property": "point defect", "of": {"defect": "Cl on O's site", "site": ["O", "4e", 0.1712, 0.1714, 0.3686]}, "method": {"name": "r²SCAN supercell at one k-point, searched from several starting structures in PBEsol, relaxed in VASP, given its energies by single points in our DFT code, corrected for its size, and set against HSE06's band edges", "program": "VASP 6.6.1 for the supercells' structures, with our DFT code for their energies, our DFT code for the band edges and the permittivity, and pydefect 0.10.1 for the correction", "known_error": "Twenty donors' levels were 0.15 eV from measured ones on average, but the seven deeper than 0.1 eV were 0.4 off and the worst 1.4; formation energies were 0.5 eV off for Schottky and Frenkel pairs, nearly all in halides, and a like calculation of neutral oxygen vacancies was 0.8 eV off. All those tests but the oxygen vacancies' had VASP's energies for the supercells, and not our DFT code's. The cells weren't relaxed again in our DFT code, which would usually change the energies only slightly."}, "notes": ["Charges from +1 to −1 were calculated, in a supercell of 72 atoms whose images lie 9.6 Å apart. There, at one mean-value k-point, away from Γ, VASP relaxed eleven defect structures with PBEsol, and then, with r²SCAN, the best at each charge that the defect held. A relaxation stops, often at its first step in the second functional, once it is predicted to gain under 4 meV more in the first or 8 meV in the second, and that gain is counted. One that runs out of steps may have up to 50 meV left. The size correction (after Kumagai and Oba) uses a static permittivity of 9.8 to 13.0 by axis. Of two sites it is on the one that is lowest at a charge of +1, by 0.21 eV in PBEsol. Its other charges were started only there, and on another site its levels may differ.", "The remaining notes are on the crystal's structure and ground state.", "The gap of an oxide of Zn, Cd, In or tetravalent Sn in r²SCAN is often half the real one."], "caution": "Some of these results are doubtful; see the notes after them.", "structure": {"cell": {"a": 5.754, "b": 4.802, "c": 5.691, "beta": 111.22}, "sites": [["In", "2a", 0, 0, 0], ["Sb", "2d", 0.5, 0, 0.5], ["O", "4e", 0.1712, 0.1714, 0.3686], ["O", "4e", 0.3631, 0.7141, 0.6737]], "relaxed_in": "r²SCAN", "starting_structure": "a calculated one from the Alexandria database"}, "values": {"host_band_gap_eV": 2.74, "stable_charges": [1, 0], "further_charges_may_be_stable": true, "transition_levels": [{"charges": "+1/0", "above_valence_band_eV": 2.71, "below_conduction_band_eV": 0.02, "kind": "shallow donor"}], "formation_energy_with_fermi_level_at_valence_band_top_eV": {"+1": -0.35, "0": 2.36}, "formation_energy_with_fermi_level_in_mid_gap_eV": 1.01, "growth_for_these_energies": {"favours_the_defect": "most", "chemical_potentials_from_elements_at_0_K_eV": {"Cl": -1.28, "O": -2.0}, "in_equilibrium_with": ["solid InCl₃ (structure by analogy)", "solid Sb₄O₅Cl₂ from the Materials Project", "solid In₂Sb₂O₅Cl₂ (structure by analogy)"]}}, "ground_state": {"method": "r²SCAN", "program": "our DFT code", "energy_above_hull_meV_per_atom": 0, "magnetic_order": "none"}, "notes_on_the_results": {"notes": ["Aligned by the mean electrostatic potential, HSE06's valence-band top lies 0.88 eV below r²SCAN's, and its conduction-band bottom 0.23 eV above r²SCAN's, whose gap is 1.62 eV with the supercell's settings. These values leave out spin–orbit coupling, which hardly changes the ground state's gap. Unless it is said below, a deep level stays put while those edges move, so its depth changes by that edge's shift.", "The formation energies and levels are from single points in our DFT code with r²SCAN, at the same k-point, on the structures that VASP relaxed: the perfect cell's and the defect's at a charge of +1. The elements' energies are our DFT code's too, as the chemical potentials are. The structures, the spins, the orbitals that decide which states count and the band masses are VASP's. So are r²SCAN's own gap and band edges above.", "The level (+1/0) is shallow: no deeper state of its electron was found by a search that began in PBEsol, and a hydrogen-like model with a calculated band mass of 0.24 free-electron masses binds it by roughly 0.024 eV.", "At a charge of +1, it has 1 Sb at 2.41 Å, 2 In at 2.42 to 2.45 Å and 5 O at 2.77 to 2.89 Å, where O had 1 Sb at 1.95 Å, 2 In at 2.13 Å and 3 O at 2.60 to 2.94 Å, and lies 0.4 Å off the site.", "At a charge of −1 the extra electrons spread widely from each of the search's usual starting structures that settled in PBEsol, whose conduction band lies too low. So four distorted starting structures were relaxed again at a k-point where that band lies 0.90 eV higher. None gave a settled structure with those electrons localised in the gap. A DX centre isn't ruled out.", "Cl₂ and O₂ are taken as no richer than at 1000 K and 1 bar, and all else is at 0 K. With the Fermi level less than 0.35 eV above the valence-band top its energy is below zero, so it would form until it had pushed the Fermi level back. The supercell's shape and volume were held, and the strain around this Cl reaches its images, so the formation energies may be too high or too low.", "Only the nearest neighbours are listed, so longer bonds may be left out. HSE06 often makes so wide a gap too narrow, by a few tenths of an eV or, in the widest, by over 2 eV, so levels may lie further from one edge or both than is given, and one just inside the true gap may be missed. The edges' error also passes into the formation energies of charged states, and of those with a shallow or localised carrier."]}, "run_times": {"this_property": ["Our DFT code, r²SCAN single point (12 atoms, 64 k-points): 11 s on 4 vCPUs (AMD EPYC).", "Our DFT code, HSE06 single point (12 atoms, 64 k-points): 28 s on 16 vCPUs (AMD EPYC).", "Our DFT code, r²SCAN single point with band energies (12 atoms, 126 k-points, bands at 4 k-points): 13 s on 4 vCPUs (AMD EPYC).", "Our DFT code, r²SCAN DFPT Γ-point phonons, permittivity and Born charges with their ground state (12 atoms, 96 k-points, further k-points of its own for the field's response): 83 s on 16 vCPUs (AMD EPYC).", "pydefect, finite-size charge corrections, 10 runs: 2 to 3 s each on 4 vCPUs (AMD EPYC), summing to 21 s.", "Our DFT code, r²SCAN single point, 2 runs (72 atoms, 1 k-point): 32 s (charged cell) and 97 s on 4 vCPUs (Intel Xeon).", "Its runs, timed or not, include those on the perfect crystal, and any on an element, but not those behind its hull of competing phases."]}}